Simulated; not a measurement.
{"formula": "NiNb2O6", "space_group": "Pbcn", "property": "relaxed structure and ground state", "method": {"name": "PBE+U (U = 6.2 eV on Ni)", "program": "dft", "in_general": "The crystal is relaxed with density functional theory in a plane-wave PAW code, using PBE+U, with spin. That is PBE, a GGA functional, with Dudarev's U of 2.4 eV on V, 2.8 eV on Cr, 3.9 eV on Mn, 3.5 eV on Fe, 3.32 eV on Co, 6.2 eV on Ni, 4.38 eV on Mo and 6.2 eV on W. DFT starts from a learned potential's guess (PET-MAD or PET-OMat) where that lies near the starting structure, and from the starting structure too where the guess goes far. A few collinear magnetic orders are tried wherever a moment survives, and the relaxation keeps the starting symmetry unless such an order, or an order of the orbitals, lowers it. All this is at 0 K, for perfectly ordered crystals, without zero-point energy, spin–orbit coupling or long-range dispersion forces. Each U acts on the metal's d orbitals, made orthogonal to its neighbours' orbitals. The values are those that Wang et al. use (2021, Sci. Rep. 11, 15496), but we refitted V's, Cr's and Fe's to measured enthalpies, since theirs act on other orbitals and are too strong on these. With a U the d electrons can settle in several states. So where a magnetic ion's electrons have a choice of orbitals, or a magnet has little or no gap, the DFT code searches for the lowest state within the cell. Where its orbitals have less symmetry than the crystal, the atoms are free to follow.", "caveats": ["The reference energies of O₂, F₂, Cl₂ and each metal with a U, and most values of U, were fitted to measured formation enthalpies, which may have included this crystal's."]}, "caution": "Some of these results are doubtful; see the notes after them.", "values": {"volume_Å3_per_atom": 11.6, "density_g_per_cm3": 5.42, "formation_energy_eV_per_atom": -2.648, "band_gap_eV": 3.14, "least_direct_gap_eV": 3.27, "magnetic_order": "ferromagnetic", "net_spin_moment_μB_per_formula_unit": 2.0, "largest_atomic_spin_moment_μB": 1.73}, "structure": {"cell": {"a": 14.239, "b": 5.786, "c": 5.068}, "sites": [["Ni", "4c", 0, 0.1552, 0.25], ["Nb", "8d", 0.1597, 0.3194, 0.7491], ["O", "8d", 0.0792, 0.1188, 0.9087], ["O", "8d", 0.0961, 0.3936, 0.4258], ["O", "8d", 0.2446, 0.3733, 0.0791]], "relaxed_in": "PBE+U (U = 6.2 eV on Ni)", "starting_structure": "a measured one from the Crystallography Open Database", "before_relaxation": {"space_group": "Pbcn", "cell": {"a": 14.032, "b": 5.687, "c": 5.033}, "sites": [["Ni", "4c", 0, 0.1554, 0.25], ["Nb", "8d", 0.1591, 0.319, 0.745], ["O", "8d", 0.079, 0.117, 0.912], ["O", "8d", 0.094, 0.391, 0.425], ["O", "8d", 0.243, 0.378, 0.078]]}}, "measured": ["Measured at an unlisted temperature: a = 14.032 Å, b = 5.687 Å and c = 5.033 Å (Wichmann and Müller-Buschbaum, Zeitschrift für anorganische und allgemeine Chemie, 1983; COD 2002316). The relaxed volume is 4.0% larger. In the measured cell, the relaxed fractional coordinates put every atom within 0.04 Å of its measured place."], "notes_on_the_results": {"notes": ["Relaxed NiNb₂O₆: space group Pbcn, 36 atoms in the primitive cell, 11.60 Å³ per atom, 5.42 g/cm³", "Neighbours: Ni has 6 O (2 at 2.08, 2 at 2.11 and 2 at 2.14 Å) [NiO₆ octahedron, angles 82 to 100°]. Nb has 6 O at 1.82 to 2.32 Å [NbO₆ octahedron, uneven bonds, angles 76 to 106°]. O1 has 1 Nb at 1.82 Å and 2 Ni at 2.08 and 2.11 Å. O2 has 2 Nb at 1.92 and 2.09 Å and 1 Ni at 2.14 Å. O3 has 3 Nb (1 at 1.96, 1 at 2.09 and 1 at 2.32 Å). The shortest Ni–Ni distance is 3.11 Å, Nb–Nb 3.28 Å and Ni–Nb 3.53 Å.", "Formation energy: −2.648 eV per atom, from Ni's fitted energy, bcc Nb (space group Im-3m) and O₂'s fitted energy.", "Magnetism: undecided, since the lowest states are too close to rank with confidence. One has opposed spins and no net moment, and the results here are for another, which is ferromagnetic, with a net moment of 2.00 μB per formula unit (μ₀M = 0.223 T). The moments within atomic spheres, whose radii are about 0.4 of each atom's shortest bond and so grow with it, are Ni 1.73, O1 0.04 μB.", "No state is clearly lower than this one, of those found from 12 collinear starts. On the structure relaxed from parallel spins, rougher runs with fewer k-points give the states these energies in meV per Ni, by the share of Ni–Ni pairs that are opposed: none at 3.11 Å, all at 4.73 Å, all at 5.79 Å and half at 7.64 Å, −0.1; none at 3.11 Å, none at 4.73 Å, none at 5.79 Å and all at 7.64 Å, 0.0; none at 3.11 Å, none at 4.73 Å, none at 5.79 Å and half at 7.64 Å, 0.0; parallel, 0; all at 3.11 Å, all at 4.73 Å, none at 5.79 Å and none at 7.64 Å, +1.0. With each relaxed and with the full k-points, the lowest of them lies 0.1 meV per Ni below this state, which is too little to count. The gap depends on the order: in PBE+U and on the same k-points, the other state, with opposed spins and no net moment, has a gap that is 0.13 eV wider. In the rougher runs, an opposed order at +1.1 meV per Ni has a gap in PBE+U that is 0.20 eV wider than parallel spins'. The list leaves out further states, from +0.3 up.", "Occupations of the d shells' natural orbitals, out of 1 for each spin, with U = 6.2 eV on Ni: Ni, majority 1.00 × 3, 0.99 × 2 and minority 1.00 × 3, 0.12, 0.11.", "Band gap (PBE+U): 3.14 eV, from the top of the valence bands at a point near k = (0.34, 0, 0.31) in the majority spin to the bottom of the conduction bands at a point near k = (0, 0, 0.17) in the other. At their nearest, the two edges' k-points lie 0.24 Å⁻¹ apart. The least direct gap within one spin is 3.27 eV, at Γ. Here k is in the reciprocal axes of the conventional cell."]}, "run_times": {"this_calculation": ["The learned potential PET-OMat, first guess at the structure, which DFT may not use (36 atoms): 10 s on 4 vCPUs (AMD EPYC).", "PBE+U single point, 9 runs (36 atoms): from 10 s (18 k-points, light settings) to 40 s (24 k-points, spin-polarised) on 4 vCPUs (AMD EPYC), summing to 3.2 min.", "PBE+U single point, 9 runs (spin-polarised): from 20 s (72 atoms, 8 k-points, light settings) to 91 s (36 atoms, 100 k-points) on 16 vCPUs (Intel Xeon), summing to 6.9 min.", "PBE+U relaxation (36 atoms, 24 k-points, spin-polarised, 6 steps): 54 s on 16 vCPUs (Intel Xeon).", "PBE+U single point with band energies, 3 runs (36 atoms, 100 k-points, spin-polarised): from 28 s (bands at 10 k-points) to 55 s (bands at 49 k-points) on 16 vCPUs (Intel Xeon), summing to 2.0 min.", "Together these used 2.8 vCPU-hours."]}}